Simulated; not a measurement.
{"formula": "Sr2Mg16Al", "space_group": "R3m", "property": "electric field gradients and quadrupole couplings", "method": {"name": "r²SCAN", "program": "dft", "known_error": "In our tests on 74 crystals, 83 quadrupole couplings of various elements lay typically 10% from the measured ones, and within 25% four times in five, though small ones can be far off."}, "notes": ["The gradients are for atoms at rest. Vzz is the tensor's principal value of largest size. A coupling is the size of eQVzz/h, for the isotope's tabulated quadrupole moment Q (Stone, IAEA, INDC(NDS)-0833, 2021). A site's number counts its element's sites in the structure's order."], "caution": "Some of these results are doubtful; see the notes after them.", "structure": {"cell": {"a": 10.406, "c": 15.353}, "sites": [["Sr", "3a", 0, 0, 0], ["Sr", "3a", 0, 0, 0.3325], ["Mg", "3a", 0, 0, 0.5785], ["Mg", "9b", 0.1658, 0.8342, 0.1546], ["Mg", "9b", 0.1685, 0.8315, 0.5008], ["Mg", "9b", 0.1661, 0.8339, 0.8463], ["Mg", "18c", 0.0001, 0.2948, 0.6676], ["Al", "3a", 0, 0, 0.7689]], "relaxed_in": "r²SCAN", "starting_structure": "a calculated one from the Alexandria database"}, "values": {"sites": {"Sr1": {"Vzz_1e21_V_per_m2": 0.1, "asymmetry": 0.0, "isotope": "87Sr", "quadrupole_coupling_size_MHz": 0.733, "highest_NQR_line_MHz": 0.122}, "Sr2": {"Vzz_1e21_V_per_m2": 0.56, "asymmetry": 0.0, "isotope": "87Sr", "quadrupole_coupling_size_MHz": 4.13, "highest_NQR_line_MHz": 0.688}, "Mg1": {"Vzz_1e21_V_per_m2": -0.44, "asymmetry": 0.0, "isotope": "25Mg", "quadrupole_coupling_size_MHz": 2.11, "highest_NQR_line_MHz": 0.634}, "Mg2": {"Vzz_1e21_V_per_m2": -0.72, "asymmetry": 0.6, "isotope": "25Mg", "quadrupole_coupling_size_MHz": 3.47, "highest_NQR_line_MHz": 0.981}, "Mg3": {"Vzz_1e21_V_per_m2": 0.4, "asymmetry": 0.58, "isotope": "25Mg", "quadrupole_coupling_size_MHz": 1.91, "highest_NQR_line_MHz": 0.542}, "Mg4": {"Vzz_1e21_V_per_m2": -0.7, "asymmetry": 0.62, "isotope": "25Mg", "quadrupole_coupling_size_MHz": 3.35, "highest_NQR_line_MHz": 0.944}, "Mg5": {"Vzz_1e21_V_per_m2": 0.86, "asymmetry": 0.5, "isotope": "25Mg", "quadrupole_coupling_size_MHz": 4.13, "highest_NQR_line_MHz": 1.19}, "Al": {"Vzz_1e21_V_per_m2": -1.05, "asymmetry": 0.0, "Vzz_axis": "along c (towards a neighbouring Mg)", "isotope": "27Al", "quadrupole_coupling_size_MHz": 3.71, "highest_NQR_line_MHz": 1.11}}}, "ground_state": {"method": "r²SCAN", "program": "dft", "energy_above_hull_meV_per_atom": 17, "magnetic_order": "none"}, "notes_on_the_results": {"notes": ["At Al, a coarser mesh of k-points changes the gradient by 7%.", "By Löwdin's projections, Al's p orbital along the axis of Vzz holds 1.20 electrons, and the two across it 1.18 each on average. These counts move charge from anions to cations, so they compare only between sites with like neighbours, and to about 0.03 electron. In our tests an imbalance of under 0.2 electron followed the gradient poorly.", "At Sr1, Sr2, Mg1, Mg2, Mg3, Mg4 and Mg5, a coarser mesh of k-points may change the gradient by up to a quarter, or by 0.04 × 10²¹ V/m² where it is small."]}, "run_times": {"this_property": ["r²SCAN single point with electric field gradients, 2 runs (19 atoms): 13 s (200 k-points) and 23 s (500 k-points) on 16 vCPUs (AMD EPYC).", "r²SCAN single point (19 atoms, 200 k-points): 21 s on 16 vCPUs (AMD EPYC).", "Together these used 15 vCPU-minutes."]}}